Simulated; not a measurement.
{"formula": "ZrAu2", "space_group": "I4/mmm", "property": "relaxed structure and ground state", "method": {"name": "r²SCAN", "program": "VASP 6.6.1", "in_general": "The crystal is relaxed with density functional theory in VASP, a plane-wave PAW code, using r²SCAN, a meta-GGA functional, with spin. DFT starts from a learned potential's guess (PET-MAD or PET-OMat) where that lies near the starting structure, and from the starting structure too where the guess goes far. A few collinear magnetic orders are tried wherever a moment survives, and the relaxation keeps the starting symmetry unless such an order lowers it. All this is at 0 K, for perfectly ordered crystals, without zero-point energy, spin–orbit coupling, a Hubbard U or long-range dispersion forces. VASP gives the energies, forces and stresses, and our own optimiser moves the atoms and the cell, with the stress corrected for the finite cutoff."}, "caution": "Some of these results are doubtful; see the notes after them.", "values": {"volume_Å3_per_atom": 18.75, "density_g_per_cm3": 14.32, "formation_energy_eV_per_atom": -0.634, "cohesive_energy_eV_per_atom": 4.79, "band_gap_eV": 0.0, "magnetic_order": "ferromagnetic", "net_spin_moment_μB_per_formula_unit": 0.3, "largest_atomic_spin_moment_μB": 0.18}, "structure": {"cell": {"a": 3.573, "c": 8.814}, "sites": [["Zr", "2a", 0, 0, 0], ["Au", "4e", 0, 0, 0.3317]], "relaxed_in": "r²SCAN", "starting_structure": "a calculated one from the Materials Project", "before_relaxation": {"space_group": "I4/mmm", "cell": {"a": 3.57, "c": 8.831}, "sites": [["Zr", "2a", 0, 0, 0], ["Au", "4e", 0, 0, 0.3317]]}}, "notes_on_the_results": {"notes": ["Relaxed ZrAu₂: space group I4/mmm, 3 atoms in the primitive cell, 18.75 Å³ per atom, 14.32 g/cm³", "Neighbours: Zr has 10 Au (2 at 2.92 and 8 at 2.93 Å) and 4 Zr at 3.57 Å. Au has 5 Au (4 at 2.91 and 1 at 2.97 Å) and 5 Zr (1 at 2.92 and 4 at 2.93 Å).", "Formation energy: −0.634 eV per atom, from ω-Zr (space group P6/mmm, lower in r²SCAN than its usual form) and fcc Au (space group Fm-3m).", "Cohesive energy: 4.79 eV per atom, from free atoms. The elements' own are Zr 5.68, Au 3.39. These all leave out spin–orbit coupling, which usually lowers a free atom's energy more than a bound one's, and so would probably lower the crystal's cohesive energy by up to about 0.03 eV per atom.", "Magnetism: undecided, since the lowest states are too close to rank with confidence. One has opposed spins and no net moment, and the results here are for another, which is ferromagnetic, with a net moment of 0.30 μB per formula unit (μ₀M = 0.063 T). The moments within atomic spheres, whose radii are about 0.4 of each atom's shortest bond and so grow with it, are Zr 0.18 μB. DFT often gives a metal weak moments that the real one lacks, so these may not be real.", "No state is clearly lower than this one, of those found from seven collinear starts. On the structure relaxed from parallel spins, rougher runs with fewer k-points give the states these energies in meV per Zr, by the share of Zr–Zr pairs that are opposed: half at 5.08 Å, −0.8; all at 5.08 Å, −0.3; parallel, 0; no moments, +14.5. With the full k-points, and relaxed only where that promised a gain, the best other state lies 1.2 meV per Zr lower. That is within these runs' error, and here parallel spins are shown.", "Band gap (r²SCAN): none, so it is a metal. The density of states at the Fermi level, averaged over about 0.1 eV, is 0.34 per eV per atom. Its spin polarisation is 39%, in favour of the majority spin."]}, "run_times": {"this_calculation": ["VASP, r²SCAN single point, 8 runs (light settings): from 39 s (3 atoms, 75 k-points, spin-polarised) to 8.4 min (12 atoms, 98 k-points, spin-polarised) on 4 vCPUs (AMD EPYC), summing to 21 min.", "VASP, r²SCAN single point, 3 runs (spin-polarised): from 2.6 min (6 atoms, 288 k-points, light settings) to 16 min (12 atoms, 512 k-points) on 16 vCPUs, summing to 23 min.", "The learned potential PET-OMat, finite-difference Hessian to precondition DFT's relaxation, 3 runs (3 atoms): 7 to 9 s each on 4 vCPUs (AMD EPYC), summing to 24 s.", "VASP, r²SCAN relaxation, 3 runs (3 atoms, spin-polarised): from 1.8 min (400 k-points, 3 steps) to 3.0 min (2,048 k-points, 2 steps) on 16 vCPUs (Intel Xeon), summing to 7.7 min.", "VASP, r²SCAN single point with band energies (3 atoms, 2,048 k-points, bands at 184 k-points, spin-polarised): 3.6 min on 16 vCPUs (AMD EPYC).", "Together these used 11 vCPU-hours."]}}